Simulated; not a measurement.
{"formula": "KFePuSe3", "space_group": "P2_1/m", "property": "altermagnetism and spin splitting", "method": {"name": "r²SCAN+rVV10", "program": "dft", "known_error": "Its classing of a given order agreed with a second analysis for all 137 antiferromagnets in our tests, so it is as sure as the calculated order and structure."}, "notes": ["These values belong to the calculated collinear order, which may well not be the real one, and another order would have others.", "In the calculated order, spins are parallel out to 2.67 Å, and opposed in all of the Fe–Pu pairs at 3.60 Å and in none of the Fe–Fe pairs at 4.10 Å. The real crystal's pattern can be another.", "The values leave out spin–orbit coupling.", "The remaining notes are on the crystal's structure and ground state.", "A partly filled 5f shell has several states in r²SCAN, and a calculation can end in one that is up to 0.1 eV per atom above the lowest, with another gap and another ranking of the magnetic orders.", "The moments on plutonium are the spins alone, without the orbital moment, which opposes the spin and is usually as large or larger. The real moments on plutonium, and their order, may be quite different, or they may vanish. With five 5f electrons plutonium's real moment is about 1 μB at most, and with six it is zero, so a larger spin here doesn't mean a larger real moment.", "r²SCAN puts the filled 5f levels of plutonium too high and the empty ones too low, so the real gap may be much wider than r²SCAN's.", "r²SCAN+rVV10 can choose the wrong magnetic order, or give one to a crystal that really has none.", "r²SCAN puts the magnetic metals Cr, Fe and Co too low in energy beside many of their compounds, so this crystal's energy above the hull may be too high."], "caution": "The crystal's structure or ground state is in some doubt; see the notes after the results.", "structure": {"cell": {"a": 9.177, "b": 4.098, "c": 9.41, "beta": 105.42}, "sites": [["K", "2e", 0.1909, 0.25, 0.2216], ["Fe", "2e", 0.0684, 0.25, 0.5825], ["Pu", "2e", 0.6657, 0.25, 0.1584], ["Se", "2e", 0.1111, 0.25, 0.8476], ["Se", "2e", 0.5537, 0.25, 0.8402], ["Se", "2e", 0.794, 0.25, 0.4818]], "relaxed_in": "r²SCAN+rVV10", "starting_structure": "a calculated one from the Alexandria database"}, "values": {"is_altermagnet": false, "largest_spin_moment_within_a_sphere_μB": 4.73}, "ground_state": {"method": "r²SCAN+rVV10", "program": "dft", "energy_above_hull_meV_per_atom": 42, "magnetic_order": "antiferromagnetic"}, "notes_on_the_results": {"notes": ["It isn't an altermagnet, since a translation takes one spin's atoms to the other's, which makes the two spins' bands the same at every k-point. None of the orders that were searched is one.", "The remaining notes are on the crystal's structure and ground state.", "The ground state's band edges weren't searched for again with spin–orbit coupling, so its gap with that may be too wide."]}}